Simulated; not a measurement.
{"layers_of": "Rh", "formula": "Rh", "series": "Only the coverage changes.", "face": "RhAl(110)", "about": "Part of a network of reactions for the thermal atomic layer deposition of RhAl on itself. The slab was cut from the crystal at rev-vdW-DF2's lattice (a = 2.990 Å), and is 6.4 Å thick, with its lowest 50% of atoms held and Al and Rh outermost. In rev-vdW-DF2 it had the lowest surface energy of 8 endings of 5 low-index faces that aren't polar, each in its smallest cell, at chemical potentials midway between those of the film's equilibria with its two neighbouring solids. In rev-vdW-DF2's tests of this slab with Cl, CO and an adatom, a finer k-mesh than the energies' moved an energy of adsorption by up to 0.04 eV (2.3%), a wider cell (where the site was the same) by 0.009 eV (0.5%), and more held layers by 0.06 eV (3.7%), where the percentages are of those energies' mean size.", "method": "Plane-wave PAW DFT in our DFT code. rev-vdW-DF2 made the structures and vibrations, from starts that learned potentials proposed, and r²SCAN+rVV10, optB88-vdW and RPBE are single points on those structures. optB88-vdW is close kin to rev-vdW-DF2, so their agreement shows little. RPBE has no dispersion, so it binds large fragments too weakly, to the slab and to each other. A star marks what is adsorbed. Energies are electronic, with no zero-point energy unless they say so. PET-MAD ran with D3 dispersion. The slab is Al32Rh32, with its lowest 32 atoms held, in a cell of 1.01 nm² by 22.5 Å, with a dipole correction. Its k-mesh is 2×2 shifted for structures and 3×3 for energies, which are extrapolated from a Gaussian smearing of 0.2 eV. Each energy had a search for lower electronic states. rev-vdW-DF2's also tested for a magnet, and the other methods have spin only where it found one. Each layer is the lowest that was found with every copy whole and touching the slab, and with no atom of the slab over about 1.8 Å from its site. It has to repeat with the cell, so an order that doesn't fit is missed. Copies may not come within bonding distance, of about 1.25 single bonds, except by metal, Si or B atoms, or as bare P. Nothing here tests a layer against breaking up, or against a compound of the film.", "known_errors": ["Against 9 binding energies of H, O and small molecules on Ru, Rh and Ir, derived from measurements, the mean absolute error was 0.33 eV (29% of the mean size) in rev-vdW-DF2, 0.49 (43%) in r²SCAN+rVV10, 0.33 (29%) in optB88-vdW and 0.29 (25%) in RPBE. In rev-vdW-DF2, all of them were too strong. RPBE's error is mostly that of NH₃ and two alkanes, which it binds too weakly or not at all. In rev-vdW-DF2, 7 differences between them of over 0.2 eV (0.61 on average) were 25% off, and 100% had the right sign. So rev-vdW-DF2 missed our pass mark (0.2 eV and 25%, with differences under 50% off and 85% right in sign). Trends between faces are barely tested. No measured case had a halogen, a precursor or a large ligand, or was on Mo or a compound.", "Against the 7 densest layers seen in vacuum on Ru and Rh, the mean absolute error was 0.10 of a layer (17% of the mean size) in rev-vdW-DF2, 0.14 (23%) in r²SCAN+rVV10, 0.10 (17%) in optB88-vdW and 0.08 (14%) in RPBE. Ours end where one more molecule binds by under 30 kT, partly at assumed temperatures, and Cl's and Br's were 56% and 31% too dense in rev-vdW-DF2, though slow sticking may limit the measured ones. Against 2 measured falls of binding with coverage on Ru, the mean absolute error was 0.18 eV (41% of the mean size) in rev-vdW-DF2, 0.15 (34%) in r²SCAN+rVV10, 0.18 (40%) in optB88-vdW and 0.07 (16%) in RPBE. So rev-vdW-DF2 met our pass mark (20% in the layers, and 0.2 eV and 50% in the falls). No measured case was of a large ligand, or on Mo or a compound.", "For 42 random fragments and faces, a search twice as long from another seed differed by 0.010 eV a copy on average over 216 counts (4% of their mean change with coverage), and 0.24 at worst, where no atom of the slab had moved by over 0.8 Å. Where one had, it was 0.037 eV a copy on average over 69 counts (11% of their mean change with coverage), and 0.23 at worst.", "In 54 random cases with no spin in the narrower cells, VASP's r²SCAN+rVV10 gave the changes in a copy's mean energy with coverage within 0.011 eV of this program's on average (2.4% of their mean size), and 0.05 eV at worst."], "search": "At each count the learned potential PET-MAD began 64 to 96 relaxations, of ordered and random arrangements and of changes to the lowest. Another learned potential also ranked the lowest, with short anneals. DFT relaxed up to 4 of each count, and a lower one may exist.", "reaction": "Rh(solid) → Rh*", "how_to_read": "A further copy's energy is the mean for those added since the row before. Structures have z from the clean slab's highest atom. Only the last listed copy vibrates, with everything else still, and it needn't be a typical one.", "clean_face_in_rev-vdW-DF2": {"sides_Å": [[10.36, 0.0], [-3.45, 9.76]], "repeats_of_its_smallest_cell": 8, "work_function_eV": 5.05, "highest_atoms_Å": "Al 6.90 6.10 -2.19; Al 1.73 6.10 -2.19; Al 5.18 3.66 -2.19; Al 8.63 1.22 -2.19; Al 0.00 3.66 -2.19; Al 3.45 1.22 -2.19; Al 3.45 8.54 -2.19; Al -1.73 8.54 -2.19; Rh 4.32 6.10 -2.25; Rh -0.86 6.10 -2.25; Rh 2.59 3.66 -2.25; Rh 6.04 1.22 -2.25; Rh 7.77 3.66 -2.25; Rh 0.86 1.22 -2.25; Rh 0.86 8.54 -2.25; Rh 6.04 8.54 -2.25; Al 5.18 7.32 0.00; Al 0.00 7.32 0.00; Al 3.45 4.88 0.00; Al 6.91 2.44 0.00; Al -1.72 4.88 0.00; Al 1.73 2.44 0.00; Al 5.18 0.00 0.00; Al 0.00 0.00 0.00; Rh 6.04 4.88 -0.18; Rh 0.87 4.88 -0.19; Rh 4.32 2.44 -0.19; Rh 7.77 0.00 -0.19; Rh -0.86 2.44 -0.18; Rh 2.59 0.00 -0.19; Rh 2.59 7.32 -0.19; Rh -2.59 7.32 -0.19"}, "layers": [{"copies": 1, "per_nm²": 1.0, "each_further_copy_eV": {"rev-vdW-DF2": 1.04, "r²SCAN+rVV10": 1.07, "optB88-vdW": 0.93, "RPBE": 0.76, "range": "0.31 eV, 33% of their mean size (0.14 eV without RPBE)", "signs": "agree"}, "in_rev-vdW-DF2": {"copies_by_their_bonds": {"Rh to 2 Al and 2 Rh": 1}, "bonds_to_the_slab_Å": {"Rh–Al": "2.32", "Rh–Rh": "2.76"}, "mean_bader_charge_e": -1.0, "work_function_eV": 4.81, "largest_move_of_a_slab_atom_Å": 0.14, "the_last_copy's_wavenumbers_cm-1": "72 141 183", "structure_Å": "Rh 6.04 8.54 1.61"}}, {"copies": 4, "per_nm²": 4.0, "each_further_copy_eV": {"rev-vdW-DF2": 0.8, "r²SCAN+rVV10": 0.81, "optB88-vdW": 0.72, "RPBE": 0.56, "range": "0.25 eV, 35% of their mean size (0.09 eV without RPBE)", "signs": "agree"}, "mean_of_all_copies_eV": {"rev-vdW-DF2": 0.86, "r²SCAN+rVV10": 0.88, "optB88-vdW": 0.77, "RPBE": 0.61}, "in_rev-vdW-DF2": {"copies_by_their_bonds": {"Rh to 2 Al and 2 Rh": 4}, "bonds_to_the_slab_Å": {"Rh–Al": "2.37", "Rh–Rh": "2.71 to 2.93"}, "to_the_nearest_other_copy_Å": "3.00 to 3.01", "contacts_of_bonding_length_between_copies": {"Rh–Rh": 4}, "mean_bader_charge_e": -0.81, "work_function_eV": 4.67, "largest_move_of_a_slab_atom_Å": 0.17, "the_last_copy's_wavenumbers_cm-1": "66 108 178", "structure_Å": "Rh 4.19 6.19 1.67; Rh 6.17 8.45 1.67; Rh 0.74 1.31 1.67; Rh 2.72 3.57 1.67"}}, {"copies": 6, "per_nm²": 5.9, "each_further_copy_eV": {"rev-vdW-DF2": 0.64, "r²SCAN+rVV10": 0.7, "optB88-vdW": 0.65, "RPBE": 0.59, "range": "0.11 eV, 17% of their mean size (0.06 eV without RPBE)", "signs": "agree"}, "mean_of_all_copies_eV": {"rev-vdW-DF2": 0.79, "r²SCAN+rVV10": 0.82, "optB88-vdW": 0.73, "RPBE": 0.6}, "in_rev-vdW-DF2": {"copies_by_their_bonds": {"Rh to 2 Al and 2 Rh": 4, "Rh to 2 Al and 1 Rh": 1, "Rh to 1 Al and 2 Rh": 1}, "bonds_to_the_slab_Å": {"Rh–Al": "2.39 to 3.14", "Rh–Rh": "2.56 to 3.12"}, "to_the_nearest_other_copy_Å": "2.52 to 2.64", "contacts_of_bonding_length_between_copies": {"Rh–Rh": 9}, "mean_bader_charge_e": -0.58, "work_function_eV": 4.83, "largest_move_of_a_slab_atom_Å": 0.18, "the_last_copy_is_bonded": "Rh to 2 Al and 2 Rh", "the_last_copy's_wavenumbers_cm-1": "142 155 195", "structure_Å": "Rh 1.09 0.94 1.79; Rh 7.81 3.64 1.75; Rh -0.46 5.76 1.92; Rh 6.26 8.47 1.72; Rh -1.50 8.21 1.90; Rh 7.38 6.12 1.89"}}, {"copies": 8, "per_nm²": 7.9, "each_further_copy_eV": {"rev-vdW-DF2": 0.12, "r²SCAN+rVV10": 0.14, "optB88-vdW": 0.14, "RPBE": 0.11, "range": "0.03 eV, 24% of their mean size (0.02 eV without RPBE)", "signs": "agree"}, "mean_of_all_copies_eV": {"rev-vdW-DF2": 0.62, "r²SCAN+rVV10": 0.65, "optB88-vdW": 0.58, "RPBE": 0.48}, "in_rev-vdW-DF2": {"copies_by_their_bonds": {"Rh to 2 Al and 2 Rh": 4, "Rh to 1 Al and 2 Rh": 2, "Rh to 2 Al and 1 Rh": 2}, "bonds_to_the_slab_Å": {"Rh–Al": "2.41 to 3.13", "Rh–Rh": "2.60 to 2.96"}, "to_the_nearest_other_copy_Å": "2.55 to 2.60", "contacts_of_bonding_length_between_copies": {"Rh–Rh": 16}, "mean_bader_charge_e": -0.47, "work_function_eV": 5.05, "largest_move_of_a_slab_atom_Å": 0.17, "the_last_copy_is_bonded": "Rh to 1 Al and 2 Rh", "the_last_copy's_wavenumbers_cm-1": "126 148 172", "structure_Å": "Rh -1.59 0.80 1.97; Rh 3.94 8.41 1.96; Rh -3.81 8.31 1.95; Rh 3.59 0.80 1.98; Rh 1.37 8.31 1.95; Rh 0.99 1.04 1.75; Rh 6.17 1.04 1.75; Rh -1.24 8.41 1.96"}}, {"copies": 10, "per_nm²": 9.9, "each_further_copy_eV": {"rev-vdW-DF2": 0.17, "r²SCAN+rVV10": 0.14, "optB88-vdW": 0.12, "RPBE": 0.02, "range": "0.15 eV, 133% of their mean size (0.05 eV without RPBE)", "signs": "too near zero to tell"}, "mean_of_all_copies_eV": {"rev-vdW-DF2": 0.53, "r²SCAN+rVV10": 0.54, "optB88-vdW": 0.49, "RPBE": 0.39}, "in_rev-vdW-DF2": {"copies_by_their_bonds": {"Rh to 1 Al and 2 Rh": 4, "Rh to 2 Al and 2 Rh": 3, "Rh to 2 Al and 1 Rh": 3}, "bonds_to_the_slab_Å": {"Rh–Al": "2.38 to 2.72", "Rh–Rh": "2.62 to 3.04"}, "to_the_nearest_other_copy_Å": "2.55 to 2.65", "contacts_of_bonding_length_between_copies": {"Rh–Rh": 20}, "mean_bader_charge_e": -0.48, "work_function_eV": 5.06, "largest_move_of_a_slab_atom_Å": 0.18, "the_last_copy_is_bonded": "Rh to 1 Al and 2 Rh", "the_last_copy's_wavenumbers_cm-1": "107 146 178", "structure_Å": "Rh 0.93 0.93 1.82; Rh 8.27 3.64 1.91; Rh -0.46 5.81 1.93; Rh 6.19 8.44 1.78; Rh -1.59 8.19 1.99; Rh 7.28 6.09 1.99; Rh 4.61 6.14 1.82; Rh 1.05 8.08 1.91; Rh 0.65 3.45 2.02; Rh 2.14 5.56 2.02"}}, {"copies": 12, "per_nm²": 11.9, "each_further_copy_eV": {"rev-vdW-DF2": -0.04, "r²SCAN+rVV10": -0.04, "optB88-vdW": -0.04, "RPBE": -0.07, "range": "0.03 eV, of values near zero (0.00 eV without RPBE)", "signs": "agree"}, "mean_of_all_copies_eV": {"rev-vdW-DF2": 0.44, "r²SCAN+rVV10": 0.45, "optB88-vdW": 0.4, "RPBE": 0.31}, "in_rev-vdW-DF2": {"copies_by_their_bonds": {"Rh to 1 Al and 2 Rh": 4, "Rh to 2 Al and 2 Rh": 4, "Rh to 2 Al and 1 Rh": 4}, "bonds_to_the_slab_Å": {"Rh–Al": "2.39 to 2.99", "Rh–Rh": "2.58 to 3.03"}, "to_the_nearest_other_copy_Å": "2.57 to 2.70", "contacts_of_bonding_length_between_copies": {"Rh–Rh": 27}, "mean_bader_charge_e": -0.44, "work_function_eV": 5.14, "largest_move_of_a_slab_atom_Å": 0.18, "the_last_copy_is_bonded": "Rh to 1 Al and 2 Rh", "the_last_copy's_wavenumbers_cm-1": "143 154 183", "structure_Å": "Rh 0.60 3.43 1.96; Rh -1.73 8.24 1.99; Rh 7.19 6.06 2.05; Rh 0.91 8.23 1.88; Rh 8.26 3.57 1.90; Rh 3.22 3.38 2.00; Rh 6.01 8.41 1.81; Rh 9.58 1.21 2.08; Rh 1.82 1.04 2.09; Rh 4.53 6.08 1.82; Rh -0.57 5.86 1.89; Rh 2.00 5.65 2.01"}}, {"copies": 14, "per_nm²": 13.8, "each_further_copy_eV": {"rev-vdW-DF2": -0.25, "r²SCAN+rVV10": -0.3, "optB88-vdW": -0.23, "RPBE": -0.25, "range": "0.07 eV, 27% of their mean size (0.07 eV without RPBE)", "signs": "agree"}, "mean_of_all_copies_eV": {"rev-vdW-DF2": 0.34, "r²SCAN+rVV10": 0.34, "optB88-vdW": 0.31, "RPBE": 0.23}, "in_rev-vdW-DF2": {"copies_by_their_bonds": {"Rh to 1 Al and 2 Rh": 5, "Rh to 2 Al and 1 Rh": 5, "Rh to 2 Al and 2 Rh": 4}, "bonds_to_the_slab_Å": {"Rh–Al": "2.42 to 3.06", "Rh–Rh": "2.58 to 3.15"}, "to_the_nearest_other_copy_Å": "2.57 to 2.63", "contacts_of_bonding_length_between_copies": {"Rh–Rh": 35}, "mean_bader_charge_e": -0.41, "work_function_eV": 5.2, "largest_move_of_a_slab_atom_Å": 0.22, "the_last_copy_is_bonded": "Rh to 2 Al and 1 Rh", "the_last_copy's_wavenumbers_cm-1": "138 150 175", "structure_Å": "Rh 2.78 6.01 2.10; Rh 4.16 8.27 2.01; Rh 5.27 3.29 1.98; Rh 2.65 3.43 1.81; Rh 1.50 8.34 2.04; Rh 6.73 8.15 2.07; Rh 7.89 3.40 1.88; Rh 8.99 0.75 2.05; Rh 6.43 0.92 1.97; Rh 1.18 1.09 1.86; Rh -1.07 8.52 2.08; Rh 3.82 1.03 2.04; Rh 8.24 6.02 2.03; Rh 5.39 5.91 2.10"}}, {"copies": 16, "per_nm²": 15.8, "each_further_copy_eV": {"rev-vdW-DF2": -0.42, "r²SCAN+rVV10": -0.47, "optB88-vdW": -0.35, "RPBE": -0.31, "range": "0.16 eV, 41% of their mean size (0.12 eV without RPBE)", "signs": "agree"}, "mean_of_all_copies_eV": {"rev-vdW-DF2": 0.24, "r²SCAN+rVV10": 0.24, "optB88-vdW": 0.23, "RPBE": 0.16}, "in_rev-vdW-DF2": {"copies_by_their_bonds": {"Rh to 1 Al and 2 Rh": 6, "Rh to 2 Al and 1 Rh": 6, "Rh to 2 Al and 2 Rh": 4}, "bonds_to_the_slab_Å": {"Rh–Al": "2.43 to 3.01", "Rh–Rh": "2.63 to 3.07"}, "to_the_nearest_other_copy_Å": "2.56 to 2.59", "contacts_of_bonding_length_between_copies": {"Rh–Rh": 44}, "mean_bader_charge_e": -0.37, "work_function_eV": 5.35, "largest_move_of_a_slab_atom_Å": 0.18, "the_last_copy_is_bonded": "Rh to 2 Al and 2 Rh", "the_last_copy's_wavenumbers_cm-1": "134 155 181", "structure_Å": "Rh 1.78 5.74 2.03; Rh 4.52 8.45 2.12; Rh 5.60 3.42 2.03; Rh 3.00 3.41 1.99; Rh 1.90 8.37 2.17; Rh 7.08 8.38 2.17; Rh 8.18 3.41 1.99; Rh 0.42 3.42 2.03; Rh 9.29 0.96 2.04; Rh -0.81 5.83 1.87; Rh 6.69 0.97 2.04; Rh 1.51 0.97 2.04; Rh -0.66 8.45 2.12; Rh 4.12 0.96 2.04; Rh 6.95 5.74 2.03; Rh 4.37 5.83 1.87"}}], "denser_layers": "With 17 copies DFT's relaxations left no such layer: a copy rose out of contact with the slab (2 starts). So the last row is where the search ended, and a real layer may saturate before or after it.", "unevenness": "In rev-vdW-DF2 these counts lie above patches of a thinner and a denser layer: 4 (2.47 eV a cell), 6 (3.26 eV a cell), 8 (3.01 eV a cell), 10 (2.87 eV a cell), 12 (2.31 eV a cell), 14 (1.33 eV a cell). Either the copies gather into islands, or the cell or the search missed a lower arrangement.", "whether_the_methods_agree_on_further_copies": {"margin_eV": 0.05, "on_each_member's_sign": {"agree": 6, "disagree": 0, "too_close_to_tell": 2}, "on_each_pair's_order": {"agree": 26, "disagree": 1, "too_close_to_tell": 1}}, "run_times": ["a search for a fragment's layers with the learned potential PET-MAD (88 atoms): 1,387 s on 16 vCPUs (AMD EPYC).", "anneals by molecular dynamics, and relaxations with a learned potential, and not DFT, 9 runs (65 to 81 atoms): 85 to 168 s each on one shared H100.", "relaxations with a learned potential, and not DFT, 9 runs (65 to 81 atoms): 1 to 2 s each on one shared H100.", "rev-vdW-DF2 relaxation of a slab in our DFT code, 34 runs (64 to 81 atoms): 21 to 222 s each on 16 vCPUs (AMD EPYC).", "rev-vdW-DF2 single point on a slab in our DFT code, with a search for lower electronic states, 10 runs (64 to 80 atoms): 12 to 343 s each on 16 vCPUs (AMD EPYC).", "r²SCAN+rVV10 single point on a slab in our DFT code, with a search for lower electronic states, 9 runs (64 to 80 atoms): 55 to 146 s each on 16 vCPUs (AMD EPYC).", "optB88-vdW single point on a slab in our DFT code, with a search for lower electronic states, 9 runs (64 to 80 atoms): 19 to 48 s each on 16 vCPUs (AMD EPYC).", "RPBE single point on a slab in our DFT code, with a search for lower electronic states, 9 runs (64 to 80 atoms): 16 to 34 s each on 16 vCPUs (AMD EPYC).", "rev-vdW-DF2 force constants of an adsorbate by finite differences in our DFT code, 8 runs (65 to 80 atoms): 55 to 88 s each on 16 vCPUs (AMD EPYC)."]}